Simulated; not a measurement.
{"formula": "CeCoPa2O8", "space_group": "P2/m", "property": "relaxed structure and formation energy", "method": {"name": "r²SCAN+U (U = 1 eV on Ce and 2.3 eV on Co)", "program": "dft", "known_error": "On oxides and halides of Ce and uranium in our tests, it missed measured formation enthalpies by 0.04 eV per atom on average."}, "notes": ["A learned potential took the relaxation's first steps, and DFT finished it. No distortion of lower symmetry was looked for, except any that an order of spins or orbitals brings, so the crystal may be unstable against one.", "The values with spin–orbit coupling rest on a further run, with no atom moved and the spins started along c. All the others leave it out.", "The hull is built from a list of measured and predicted phases of these elements, in the same method. Most of those were relaxed by a learned potential and then loosely by DFT, which in a few left the potential's cell as it was.", "The energies of the metals with a U, and of O₂, F₂ and Cl₂, each have a shift that is fitted to measured formation enthalpies.", "A label such as O1 counts that element's sites, in the structure's order.", "Our list of phases has no other structure of this formula, so none was compared.", "Few compounds of Pa have been made, so a missing competing phase is likelier than usual.", "Protactinium has no stable isotope, so this crystal is radioactive.", "Its gap is called direct or indirect in the zone of the magnetic cell, which is twice as large as the crystal's primitive cell and folds its bands.", "The formation energy isn't corrected for spin–orbit coupling.", "In our tests on oxides, the gap in r²SCAN with a U missed measured ones by 0.5 eV on average, and was about as often too wide as too narrow.", "With spin–orbit coupling a gap in r²SCAN+U is usually too narrow, so it needn't be nearer the real one than the gap without.", "r²SCAN+U can choose the wrong magnetic order, or give one to a crystal that really has none."], "caution": "Some of these results are doubtful; see the notes after them.", "structure": {"cell": {"a": 5.334, "b": 3.785, "c": 7.554, "beta": 93.92}, "sites": [["Ce", "1a", 0, 0, 0], ["Co", "1c", 0, 0, 0.5], ["Pa", "2n", 0.4742, 0.5, 0.7378], ["O", "2m", 0.2126, 0, 0.7359], ["O", "2m", 0.3053, 0, 0.2325], ["O", "2n", 0.2543, 0.5, 0.9908], ["O", "2n", 0.2574, 0.5, 0.4821]], "relaxed_in": "r²SCAN+U (U = 1 eV on Ce and 2.3 eV on Co)", "before_relaxation": {"source": "a calculated one from the Alexandria database", "space_group": "P2/m", "cell": {"a": 5.372, "b": 3.804, "c": 7.592, "beta": 94.22}, "sites": [["Ce", "1a", 0, 0, 0], ["Co", "1c", 0, 0, 0.5], ["Pa", "2n", 0.4724, 0.5, 0.7381], ["O", "2m", 0.2106, 0, 0.7356], ["O", "2m", 0.3089, 0, 0.2309], ["O", "2n", 0.254, 0.5, 0.99], ["O", "2n", 0.2583, 0.5, 0.4811]]}}, "values": {"formation_energy_eV_per_atom": -3.451, "energy_above_hull_meV_per_atom": 23, "band_gap_eV": 1.71, "gap_is_direct": true, "least_direct_gap_eV": 1.71, "density_g_per_cm3": 8.61, "volume_Å3_per_atom": 12.68, "magnetic_order": "antiferromagnetic", "kind_of_order_is_decided_in_this_method": false, "net_moment_μB_per_formula_unit": 0.0, "band_gap_with_spin_orbit_eV": 1.58, "dimensions_of_bonding": 3, "is_polar": false, "nearest_neighbours_Å": {"Co–O": 2.05, "Pa–O": 2.18, "Ce–O": 2.31}, "neighbours": {"Ce": "8 O (2 at 2.31, 4 at 2.33 and 2 at 2.36 Å) [CeO₈ cube]", "Co": "8 O (2 at 2.05, 4 at 2.35 and 2 at 2.68 Å, the nearest two 180° apart) [distorted CoO₈ cube]", "Pa": "8 O at 2.18 to 2.43 Å [PaO₈ cube]", "O1": "1 Co at 2.05 Å, 2 Pa at 2.35 Å and 1 Ce at 2.36 Å", "O2": "2 Pa at 2.23 Å, 1 Ce at 2.31 Å and 1 Co at 2.68 Å", "O3": "2 Pa at 2.31 and 2.43 Å and 2 Ce at 2.33 Å", "O4": "2 Pa at 2.18 and 2.27 Å and 2 Co at 2.35 Å"}, "shortest_distances_of_other_pairs_Å": {"Co–Pa": 3.55, "Pa–Pa": 3.62, "Ce–Co": 3.78, "Ce–Ce": 3.79, "Co–Co": 3.79, "Ce–Pa": 3.82}, "lowest_mixture_of_other_formulas": [{"formula": "Ce3Pa2O10", "space_group": "P-1", "share_of_atoms": 0.417, "formation_energy_eV_per_atom": -4.035, "structure_is_by_analogy": true}, {"formula": "Pa2O5", "space_group": "R-3m", "share_of_atoms": 0.389, "formation_energy_eV_per_atom": -3.954, "structure_is_from": "our own calculations"}, {"formula": "Co3O4", "space_group": "Fd-3m", "share_of_atoms": 0.194, "formation_energy_eV_per_atom": -1.309, "structure_is_from": "the Materials Project"}], "energy_above_that_mixture_meV_per_atom": 23}, "notes_on_the_results": {"notes": ["The lowest orders that were compared lie within 1 meV per magnetic atom of each other, so in this method the crystal would order only below about 10 K, if at all, unless other pairs of spins couple more strongly.", "Through its 8 O, Ce shares edges with 2 Ce, 2 Co and 8 Pa. Through its 8 O, Co shares edges with 2 Ce, 2 Co and 8 Pa. Through its 8 O, Pa shares edges with 4 Ce, 4 Co and 4 Pa.", "The formation energy is relative to Ce's fitted energy, Co's fitted energy, tetragonal Pa and O₂'s fitted energy.", "The magnetic order is undecided, since the lowest states are too close to rank with confidence.", "The gap depends on the order: in r²SCAN+U and on the same k-points, another state, with a net moment of 3.0 μB per formula unit, has a gap that is 0.08 eV narrower.", "Occupations of the f and d shells' natural orbitals, out of 1 for each spin, with U = 1 eV on Ce and 2.3 eV on Co: Ce, 0.14, 0.07, 0.06 × 2, 0.04, 0.03 × 2 in both spins; Co, majority 1.00 × 4, 0.99 and minority 0.99 × 2, 0.14, 0.07, 0.04.", "The electrons with a U may settle in several states, and this is the lowest that a search found in this cell."]}, "run_times": {"relaxation_and_ground_state": ["The learned potential PET-OMat, first guess at the structure, which DFT may not use (12 atoms): 10 s on 4 vCPUs (AMD EPYC).", "r²SCAN+U single point, 18 runs: from 23 s (12 atoms, 36 k-points, light settings) to 1.7 min (24 atoms, 24 k-points, spin-polarised, light settings) on 4 vCPUs (Intel Xeon), summing to 18 min.", "r²SCAN+U single point, 3 runs (spin-polarised): from 39 s (12 atoms, 252 k-points) to 66 s (24 atoms, 120 k-points) on 16 vCPUs (Intel Xeon), summing to 2.6 min.", "r²SCAN+U search for the lowest filling of the orbitals, 2 runs (spin-polarised, light settings): 50 s (12 atoms, 18 k-points) and 58 s (24 atoms, 8 k-points) on 4 vCPUs (Intel Xeon).", "r²SCAN+U relaxation (12 atoms, 60 k-points, spin-polarised, 10 steps): 74 s on 16 vCPUs (Intel Xeon).", "r²SCAN+U single point with band energies, 3 runs (24 atoms, spin-polarised): from 34 s (24 k-points, bands at 12 k-points) to 2.0 min (120 k-points, bands at 86 k-points) on 16 vCPUs (Intel Xeon), summing to 4.2 min.", "r²SCAN+U+SOC single point with band energies, 2 runs (24 atoms, 24 k-points): 4.0 min (bands at 12 k-points) and 34 min (with a search for the band edges over many further k-points) on 16 vCPUs (Intel Xeon).", "Together these used 14 vCPU-hours."]}}